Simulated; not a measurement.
{"formula": "SrGa2O4", "space_group": "P2_1/c", "property": "infrared spectrum", "method": {"name": "r²SCAN, from the harmonic vibrations at Γ and the Born charges", "program": "dft", "known_error": "In our tests of r²SCAN on 200 measured infrared and Raman lines of 41 crystals, half of the frequencies were within 1.6% and nine in ten within 7%, soft ones worst, but no intensity was compared with a measurement."}, "notes": ["By symmetry, the optical modes are 42Ag + 42Bg, seen in Raman spectra alone; and 41Au + 40Bu, seen in infrared spectra alone.", "Only a few kinds of bond are examined in naming a mode's motion, so it may also stretch others.", "The lines are at their harmonic, transverse frequencies. Stability away from Γ wasn't calculated. Intensities are areas, averaged over directions and for a mole of the formula as it's written. A relative one has the largest as 100, and is null where symmetry forbids the line. Brackets give the direction of the field that is absorbed. Only the main shares of the kinetic energy are given.", "The remaining notes are on the crystal's structure and ground state.", "The gap in r²SCAN is typically 20 to 30% too narrow, by our tests."], "values": {"infrared_active_lines": 81, "strongest_line_cm-1": 508, "its_intensity_km_per_mol": 440, "total_intensity_km_per_mol": 3765, "highest_polar_longitudinal_frequency_cm-1": 783, "lines": [{"frequency_cm-1": 52, "symmetry": "Au (∥ b)", "relative_intensity": 0, "raman_active": false, "kinetic_energy": "Sr 42%, Ga 31%, O 27%"}, {"frequency_cm-1": 54, "symmetry": "Bg", "relative_intensity": null, "raman_active": true, "kinetic_energy": "Sr 61%, O 26%"}, {"frequency_cm-1": 62, "symmetry": "Au (∥ b)", "relative_intensity": 0, "raman_active": false, "kinetic_energy": "Sr 53%, O 25%, Ga 22%"}, {"frequency_cm-1": 66, "symmetry": "Ag", "relative_intensity": null, "raman_active": true, "kinetic_energy": "Sr 50%, Ga 32%, O 17%"}, {"frequency_cm-1": 67, "symmetry": "Bu (⊥ b)", "relative_intensity": 2, "raman_active": false, "kinetic_energy": "Sr 59%, O 24%, Ga 17%"}, {"frequency_cm-1": 69, "symmetry": "Bg", "relative_intensity": null, "raman_active": true, "kinetic_energy": "Sr 44%, Ga 32%, O 24%"}, {"frequency_cm-1": 73, "symmetry": "Bg", "relative_intensity": null, "raman_active": true, "kinetic_energy": "Ga 49%, O 46%"}, {"frequency_cm-1": 76, "symmetry": "Bu (⊥ b)", "relative_intensity": 2, "raman_active": false, "kinetic_energy": "Sr 39%, Ga 38%, O 23%"}, {"frequency_cm-1": 79, "symmetry": "Ag", "relative_intensity": null, "raman_active": true, "kinetic_energy": "Sr 58%, Ga 26%, O 17%"}, {"frequency_cm-1": 83, "symmetry": "Bg", "relative_intensity": null, "raman_active": true, "kinetic_energy": "Sr 72%, Ga 16%"}, {"frequency_cm-1": 86, "symmetry": "Bu (⊥ b)", "relative_intensity": 3, "raman_active": false, "kinetic_energy": "Sr 59%, O 24%, Ga 17%"}, {"frequency_cm-1": 88, "symmetry": "Ag", "relative_intensity": null, "raman_active": true, "kinetic_energy": "Sr 44%, O 32%, Ga 25%"}, {"frequency_cm-1": 90, "symmetry": "Au (∥ b)", "relative_intensity": 0, "raman_active": false, "kinetic_energy": "Sr 34%, O 33%, Ga 33%"}, {"frequency_cm-1": 98, "symmetry": "Ag", "relative_intensity": null, "raman_active": true, "kinetic_energy": "Ga 39%, O 36%, Sr 26%"}, {"frequency_cm-1": 98, "symmetry": "Bg", "relative_intensity": null, "raman_active": true, "kinetic_energy": "Sr 49%, Ga 35%, O 17%"}, {"frequency_cm-1": 101, "symmetry": "Ag", "relative_intensity": null, "raman_active": true, "kinetic_energy": "Sr 57%, Ga 28%"}, {"frequency_cm-1": 105, "symmetry": "Au (∥ b)", "relative_intensity": 4, "raman_active": false, "kinetic_energy": "Ga 46%, Sr 30%, O 24%"}, {"frequency_cm-1": 107, "symmetry": "Bg", "relative_intensity": null, "raman_active": true, "kinetic_energy": "Sr 44%, Ga 32%, O 24%"}, {"frequency_cm-1": 107, "symmetry": "Au (∥ b)", "relative_intensity": 0, "raman_active": false, "kinetic_energy": "Sr 71%, Ga 16%"}, {"frequency_cm-1": 109, "symmetry": "Bg", "relative_intensity": null, "raman_active": true, "kinetic_energy": "Sr 57%, Ga 32%"}, {"frequency_cm-1": 114, "symmetry": "Au (∥ b)", "relative_intensity": 2, "raman_active": false, "kinetic_energy": "Ga 46%, Sr 29%, O 25%"}, {"frequency_cm-1": 114, "symmetry": "Bu (⊥ b)", "relative_intensity": 2, "raman_active": false, "kinetic_energy": "Ga 40%, O 31%, Sr 29%"}, {"frequency_cm-1": 115, "symmetry": "Ag", "relative_intensity": null, "raman_active": true, "kinetic_energy": "Ga 44%, Sr 41%"}, {"frequency_cm-1": 116, "symmetry": "Ag", "relative_intensity": null, "raman_active": true, "kinetic_energy": "Ga 42%, O 31%, Sr 27%"}, {"frequency_cm-1": 118, "symmetry": "Ag", "relative_intensity": null, "raman_active": true, "kinetic_energy": "Sr 47%, Ga 35%, O 19%"}, {"frequency_cm-1": 119, "symmetry": "Bg", "relative_intensity": null, "raman_active": true, "kinetic_energy": "Ga 52%, Sr 28%, O 20%"}, {"frequency_cm-1": 121, "symmetry": "Bu (⊥ b)", "relative_intensity": 6, "raman_active": false, "kinetic_energy": "Ga 55%, Sr 23%, O 22%"}, {"frequency_cm-1": 122, "symmetry": "Au (∥ b)", "relative_intensity": 3, "raman_active": false, "kinetic_energy": "Sr 67%, Ga 19%"}, {"frequency_cm-1": 122, "symmetry": "Ag", "relative_intensity": null, "raman_active": true, "kinetic_energy": "Sr 54%, Ga 34%"}, {"frequency_cm-1": 123, "symmetry": "Bu (⊥ b)", "relative_intensity": 0, "raman_active": false, "kinetic_energy": "Sr 63%, Ga 19%, O 17%"}, {"frequency_cm-1": 127, "symmetry": "Au (∥ b)", "relative_intensity": 5, "raman_active": false, "kinetic_energy": "Sr 59%, O 21%, Ga 20%"}, {"frequency_cm-1": 132, "symmetry": "Au (∥ b)", "relative_intensity": 9, "raman_active": false, "kinetic_energy": "Ga 40%, Sr 30%, O 30%"}, {"frequency_cm-1": 132, "symmetry": "Bg", "relative_intensity": null, "raman_active": true, "kinetic_energy": "O 47%, Ga 45%"}, {"frequency_cm-1": 133, "symmetry": "Bu (⊥ b)", "relative_intensity": 6, "raman_active": false, "kinetic_energy": "Ga 43%, O 29%, Sr 28%"}, {"frequency_cm-1": 137, "symmetry": "Ag", "relative_intensity": null, "raman_active": true, "kinetic_energy": "Ga 41%, Sr 35%, O 25%"}, {"frequency_cm-1": 137, "symmetry": "Au (∥ b)", "relative_intensity": 4, "raman_active": false, "kinetic_energy": "Sr 39%, Ga 31%, O 30%"}, {"frequency_cm-1": 139, "symmetry": "Ag", "relative_intensity": null, "raman_active": true, "kinetic_energy": "Ga 51%, Sr 36%"}, {"frequency_cm-1": 140, "symmetry": "Bg", "relative_intensity": null, "raman_active": true, "kinetic_energy": "Ga 48%, Sr 32%, O 19%"}, {"frequency_cm-1": 142, "symmetry": "Bu (⊥ b)", "relative_intensity": 4, "raman_active": false, "kinetic_energy": "Ga 46%, O 41%"}, {"frequency_cm-1": 145, "symmetry": "Bg", "relative_intensity": null, "raman_active": true, "kinetic_energy": "Ga 66%, O 23%"}, {"frequency_cm-1": 152, "symmetry": "Ag", "relative_intensity": null, "raman_active": true, "kinetic_energy": "O 35%, Ga 33%, Sr 32%"}, {"frequency_cm-1": 157, "symmetry": "Au (∥ b)", "relative_intensity": 1, "raman_active": false, "kinetic_energy": "Ga 53%, O 36%"}, {"frequency_cm-1": 162, "symmetry": "Ag", "relative_intensity": null, "raman_active": true, "kinetic_energy": "O 61%, Ga 31%"}, {"frequency_cm-1": 163, "symmetry": "Au (∥ b)", "relative_intensity": 0, "raman_active": false, "kinetic_energy": "O 48%, Ga 40%"}, {"frequency_cm-1": 163, "symmetry": "Bu (⊥ b)", "relative_intensity": 16, "raman_active": false, "kinetic_energy": "Sr 51%, O 25%, Ga 24%"}, {"frequency_cm-1": 168, "symmetry": "Bg", "relative_intensity": null, "raman_active": true, "kinetic_energy": "Ga 36%, O 32%, Sr 32%"}, {"frequency_cm-1": 171, "symmetry": "Bu (⊥ b)", "relative_intensity": 3, "raman_active": false, "kinetic_energy": "Sr 41%, O 35%, Ga 24%"}, {"frequency_cm-1": 175, "symmetry": "Bg", "relative_intensity": null, "raman_active": true, "kinetic_energy": "O 40%, Ga 39%, Sr 21%"}, {"frequency_cm-1": 176, "symmetry": "Au (∥ b)", "relative_intensity": 0, "raman_active": false, "kinetic_energy": "Ga 55%, O 36%"}, {"frequency_cm-1": 179, "symmetry": "Ag", "relative_intensity": null, "raman_active": true, "kinetic_energy": "Ga 43%, O 40%, Sr 18%"}, {"frequency_cm-1": 179, "symmetry": "Bu (⊥ b)", "relative_intensity": 0, "raman_active": false, "kinetic_energy": "Sr 57%, O 29%"}, {"frequency_cm-1": 182, "symmetry": "Bu (⊥ b)", "relative_intensity": 1, "raman_active": false, "kinetic_energy": "O 41%, Ga 39%, Sr 20%"}, {"frequency_cm-1": 186, "symmetry": "Bu (⊥ b)", "relative_intensity": 0, "raman_active": false, "kinetic_energy": "O 52%, Ga 39%"}, {"frequency_cm-1": 188, "symmetry": "Bg", "relative_intensity": null, "raman_active": true, "kinetic_energy": "O 40%, Ga 38%, Sr 22%"}, {"frequency_cm-1": 189, "symmetry": "Ag", "relative_intensity": null, "raman_active": true, "kinetic_energy": "Ga 52%, O 43%"}, {"frequency_cm-1": 198, "symmetry": "Bg", "relative_intensity": null, "raman_active": true, "kinetic_energy": "Ga 49%, O 30%, Sr 20%"}, {"frequency_cm-1": 198, "symmetry": "Au (∥ b)", "relative_intensity": 0, "raman_active": false, "kinetic_energy": "O 48%, Ga 35%, Sr 16%"}, {"frequency_cm-1": 202, "symmetry": "Ag", "relative_intensity": null, "raman_active": true, "kinetic_energy": "Ga 53%, O 45%"}, {"frequency_cm-1": 204, "symmetry": "Bu (⊥ b)", "relative_intensity": 2, "raman_active": false, "kinetic_energy": "O 63%, Ga 30%"}, {"frequency_cm-1": 205, "symmetry": "Ag", "relative_intensity": null, "raman_active": true, "kinetic_energy": "O 45%, Ga 38%, Sr 16%"}, {"frequency_cm-1": 207, "symmetry": "Bg", "relative_intensity": null, "raman_active": true, "kinetic_energy": "O 42%, Ga 34%, Sr 24%"}, {"frequency_cm-1": 209, "symmetry": "Au (∥ b)", "relative_intensity": 2, "raman_active": false, "kinetic_energy": "O 55%, Ga 39%"}, {"frequency_cm-1": 213, "symmetry": "Bg", "relative_intensity": null, "raman_active": true, "kinetic_energy": "O 45%, Ga 32%, Sr 23%"}, {"frequency_cm-1": 214, "symmetry": "Bu (⊥ b)", "relative_intensity": 8, "raman_active": false, "kinetic_energy": "Ga 55%, O 40%"}, {"frequency_cm-1": 220, "symmetry": "Au (∥ b)", "relative_intensity": 0, "raman_active": false, "kinetic_energy": "O 67%, Ga 24%"}, {"frequency_cm-1": 221, "symmetry": "Au (∥ b)", "relative_intensity": 0, "raman_active": false, "kinetic_energy": "Ga 50%, O 37%"}, {"frequency_cm-1": 221, "symmetry": "Bu (⊥ b)", "relative_intensity": 7, "raman_active": false, "kinetic_energy": "Ga 47%, O 47%"}, {"frequency_cm-1": 225, "symmetry": "Ag", "relative_intensity": null, "raman_active": true, "kinetic_energy": "O 78%, Ga 21%"}, {"frequency_cm-1": 225, "symmetry": "Bg", "relative_intensity": null, "raman_active": true, "kinetic_energy": "O 66%, Ga 28%"}, {"frequency_cm-1": 234, "symmetry": "Bg", "relative_intensity": null, "raman_active": true, "kinetic_energy": "O 53%, Ga 42%"}, {"frequency_cm-1": 237, "symmetry": "Bu (⊥ b)", "relative_intensity": 10, "raman_active": false, "kinetic_energy": "O 55%, Ga 35%"}, {"frequency_cm-1": 240, "symmetry": "Ag", "relative_intensity": null, "raman_active": true, "kinetic_energy": "Ga 64%, O 24%"}, {"frequency_cm-1": 245, "symmetry": "Au (∥ b)", "relative_intensity": 5, "raman_active": false, "kinetic_energy": "Ga 56%, O 43%"}, {"frequency_cm-1": 246, "symmetry": "Ag", "relative_intensity": null, "raman_active": true, "kinetic_energy": "Ga 60%, O 31%"}, {"frequency_cm-1": 249, "symmetry": "Au (∥ b)", "relative_intensity": 0, "raman_active": false, "kinetic_energy": "O 57%, Ga 38%"}, {"frequency_cm-1": 250, "symmetry": "Bu (⊥ b)", "relative_intensity": 0, "raman_active": false, "kinetic_energy": "Ga 61%, O 34%"}, {"frequency_cm-1": 252, "symmetry": "Bu (⊥ b)", "relative_intensity": 1, "raman_active": false, "kinetic_energy": "Ga 49%, O 48%"}, {"frequency_cm-1": 253, "symmetry": "Bg", "relative_intensity": null, "raman_active": true, "kinetic_energy": "Ga 57%, O 37%"}, {"frequency_cm-1": 256, "symmetry": "Bg", "relative_intensity": null, "raman_active": true, "kinetic_energy": "Ga 49%, O 42%"}, {"frequency_cm-1": 257, "symmetry": "Au (∥ b)", "relative_intensity": 1, "raman_active": false, "kinetic_energy": "O 44%, Ga 44%"}, {"frequency_cm-1": 259, "symmetry": "Ag", "relative_intensity": null, "raman_active": true, "kinetic_energy": "O 57%, Ga 38%"}, {"frequency_cm-1": 259, "symmetry": "Bu (⊥ b)", "relative_intensity": 16, "raman_active": false, "kinetic_energy": "Ga 58%, O 41%"}, {"frequency_cm-1": 270, "symmetry": "Au (∥ b)", "relative_intensity": 17, "raman_active": false, "kinetic_energy": "O 49%, Ga 48%"}, {"frequency_cm-1": 272, "symmetry": "Bg", "relative_intensity": null, "raman_active": true, "kinetic_energy": "O 62%, Ga 32%"}, {"frequency_cm-1": 275, "symmetry": "Bu (⊥ b)", "relative_intensity": 15, "raman_active": false, "kinetic_energy": "O 56%, Ga 42%"}, {"frequency_cm-1": 275, "symmetry": "Ag", "relative_intensity": null, "raman_active": true, "kinetic_energy": "O 70%, Ga 27%"}, {"frequency_cm-1": 279, "symmetry": "Au (∥ b)", "relative_intensity": 4, "raman_active": false, "kinetic_energy": "Ga 59%, O 39%"}, {"frequency_cm-1": 287, "symmetry": "Au (∥ b)", "relative_intensity": 3, "raman_active": false, "kinetic_energy": "O 46%, Ga 44%"}, {"frequency_cm-1": 289, "symmetry": "Bu (⊥ b)", "relative_intensity": 11, "raman_active": false, "kinetic_energy": "O 54%, Ga 42%"}, {"frequency_cm-1": 290, "symmetry": "Ag", "relative_intensity": null, "raman_active": true, "kinetic_energy": "O 52%, Ga 42%"}, {"frequency_cm-1": 297, "symmetry": "Bg", "relative_intensity": null, "raman_active": true, "kinetic_energy": "Ga 49%, O 48%"}, {"frequency_cm-1": 300, "symmetry": "Au (∥ b)", "relative_intensity": 0, "raman_active": false, "kinetic_energy": "O 70%, Ga 25%"}, {"frequency_cm-1": 315, "symmetry": "Ag", "relative_intensity": null, "raman_active": true, "kinetic_energy": "O 65%, Ga 33%"}, {"frequency_cm-1": 316, "symmetry": "Bg", "relative_intensity": null, "raman_active": true, "kinetic_energy": "O 60%, Ga 34%"}, {"frequency_cm-1": 321, "symmetry": "Bu (⊥ b)", "relative_intensity": 34, "raman_active": false, "kinetic_energy": "O 72%, Ga 26%"}, {"frequency_cm-1": 328, "symmetry": "Ag", "relative_intensity": null, "raman_active": true, "kinetic_energy": "O 63%, Ga 34%"}, {"frequency_cm-1": 337, "symmetry": "Bu (⊥ b)", "relative_intensity": 15, "raman_active": false, "kinetic_energy": "O 71%, Ga 27%"}, {"frequency_cm-1": 344, "symmetry": "Bg", "relative_intensity": null, "raman_active": true, "kinetic_energy": "O 73%, Ga 26%"}, {"frequency_cm-1": 356, "symmetry": "Ag", "relative_intensity": null, "raman_active": true, "kinetic_energy": "O 87%"}, {"frequency_cm-1": 358, "symmetry": "Bg", "relative_intensity": null, "raman_active": true, "kinetic_energy": "O 77%, Ga 21%"}, {"frequency_cm-1": 364, "symmetry": "Au (∥ b)", "relative_intensity": 4, "raman_active": false, "kinetic_energy": "O 79%, Ga 18%"}, {"frequency_cm-1": 443, "symmetry": "Ag", "relative_intensity": null, "raman_active": true, "kinetic_energy": "O 80%, Ga 20%"}, {"frequency_cm-1": 444, "symmetry": "Au (∥ b)", "relative_intensity": 34, "raman_active": false, "kinetic_energy": "O 83%, Ga 16%"}, {"frequency_cm-1": 446, "symmetry": "Bg", "relative_intensity": null, "raman_active": true, "kinetic_energy": "O 83%, Ga 16%"}, {"frequency_cm-1": 447, "symmetry": "Bu (⊥ b)", "relative_intensity": 23, "raman_active": false, "kinetic_energy": "O 83%, Ga 16%"}, {"frequency_cm-1": 453, "symmetry": "Ag", "relative_intensity": null, "raman_active": true, "kinetic_energy": "O 77%, Ga 22%"}, {"frequency_cm-1": 454, "symmetry": "Bu (⊥ b)", "relative_intensity": 12, "raman_active": false, "kinetic_energy": "O 80%, Ga 20%"}, {"frequency_cm-1": 456, "symmetry": "Bg", "relative_intensity": null, "raman_active": true, "kinetic_energy": "O 84%, Ga 15%"}, {"frequency_cm-1": 459, "symmetry": "Au (∥ b)", "relative_intensity": 2, "raman_active": false, "kinetic_energy": "O 79%, Ga 21%"}, {"frequency_cm-1": 477, "symmetry": "Bu (⊥ b)", "relative_intensity": 4, "raman_active": false, "kinetic_energy": "O 91%", "motion": "stretches Ga–O"}, {"frequency_cm-1": 484, "symmetry": "Au (∥ b)", "relative_intensity": 6, "raman_active": false, "kinetic_energy": "O 85%", "motion": "stretches Ga–O"}, {"frequency_cm-1": 489, "symmetry": "Bg", "relative_intensity": null, "raman_active": true, "kinetic_energy": "O 86%", "motion": "stretches Ga–O"}, {"frequency_cm-1": 491, "symmetry": "Au (∥ b)", "relative_intensity": 3, "raman_active": false, "kinetic_energy": "O 86%", "motion": "stretches Ga–O"}, {"frequency_cm-1": 497, "symmetry": "Ag", "relative_intensity": null, "raman_active": true, "kinetic_energy": "O 85%", "motion": "stretches Ga–O"}, {"frequency_cm-1": 504, "symmetry": "Ag", "relative_intensity": null, "raman_active": true, "kinetic_energy": "O 85%, Ga 15%", "motion": "stretches Ga–O"}, {"frequency_cm-1": 504, "symmetry": "Bg", "relative_intensity": null, "raman_active": true, "kinetic_energy": "O 79%, Ga 20%", "motion": "stretches Ga–O"}, {"frequency_cm-1": 504, "symmetry": "Au (∥ b)", "relative_intensity": 30, "raman_active": false, "kinetic_energy": "O 80%, Ga 20%", "motion": "stretches Ga–O"}, {"frequency_cm-1": 508, "symmetry": "Bu (⊥ b)", "relative_intensity": 100, "raman_active": false, "kinetic_energy": "O 76%, Ga 24%", "motion": "stretches Ga–O"}, {"frequency_cm-1": 512, "symmetry": "Ag", "relative_intensity": null, "raman_active": true, "kinetic_energy": "O 79%, Ga 21%", "motion": "stretches Ga–O"}, {"frequency_cm-1": 513, "symmetry": "Bu (⊥ b)", "relative_intensity": 18, "raman_active": false, "kinetic_energy": "O 81%, Ga 19%", "motion": "stretches Ga–O"}, {"frequency_cm-1": 518, "symmetry": "Bg", "relative_intensity": null, "raman_active": true, "kinetic_energy": "O 83%, Ga 17%", "motion": "stretches Ga–O"}, {"frequency_cm-1": 522, "symmetry": "Ag", "relative_intensity": null, "raman_active": true, "kinetic_energy": "O 81%, Ga 19%", "motion": "stretches Ga–O"}, {"frequency_cm-1": 526, "symmetry": "Bu (⊥ b)", "relative_intensity": 14, "raman_active": false, "kinetic_energy": "O 80%, Ga 20%", "motion": "stretches Ga–O"}, {"frequency_cm-1": 526, "symmetry": "Au (∥ b)", "relative_intensity": 48, "raman_active": false, "kinetic_energy": "O 82%, Ga 18%", "motion": "stretches Ga–O"}, {"frequency_cm-1": 535, "symmetry": "Bu (⊥ b)", "relative_intensity": 21, "raman_active": false, "kinetic_energy": "O 80%, Ga 20%", "motion": "stretches Ga–O"}, {"frequency_cm-1": 538, "symmetry": "Bg", "relative_intensity": null, "raman_active": true, "kinetic_energy": "O 79%, Ga 21%", "motion": "stretches Ga–O"}, {"frequency_cm-1": 542, "symmetry": "Ag", "relative_intensity": null, "raman_active": true, "kinetic_energy": "O 78%, Ga 22%", "motion": "stretches Ga–O"}, {"frequency_cm-1": 543, "symmetry": "Bg", "relative_intensity": null, "raman_active": true, "kinetic_energy": "O 79%, Ga 21%", "motion": "stretches Ga–O"}, {"frequency_cm-1": 545, "symmetry": "Au (∥ b)", "relative_intensity": 0, "raman_active": false, "kinetic_energy": "O 78%, Ga 22%", "motion": "stretches Ga–O"}, {"frequency_cm-1": 570, "symmetry": "Ag", "relative_intensity": null, "raman_active": true, "kinetic_energy": "O 78%, Ga 22%", "motion": "stretches Ga–O"}, {"frequency_cm-1": 581, "symmetry": "Bu (⊥ b)", "relative_intensity": 9, "raman_active": false, "kinetic_energy": "O 80%, Ga 20%", "motion": "stretches Ga–O"}, {"frequency_cm-1": 583, "symmetry": "Bg", "relative_intensity": null, "raman_active": true, "kinetic_energy": "O 79%, Ga 21%", "motion": "stretches Ga–O"}, {"frequency_cm-1": 588, "symmetry": "Au (∥ b)", "relative_intensity": 1, "raman_active": false, "kinetic_energy": "O 78%, Ga 21%", "motion": "stretches Ga–O"}, {"frequency_cm-1": 635, "symmetry": "Ag", "relative_intensity": null, "raman_active": true, "kinetic_energy": "O 89%", "motion": "stretches Ga–O"}, {"frequency_cm-1": 637, "symmetry": "Bu (⊥ b)", "relative_intensity": 55, "raman_active": false, "kinetic_energy": "O 89%", "motion": "stretches Ga–O"}, {"frequency_cm-1": 637, "symmetry": "Bg", "relative_intensity": null, "raman_active": true, "kinetic_energy": "O 89%", "motion": "stretches Ga–O"}, {"frequency_cm-1": 644, "symmetry": "Au (∥ b)", "relative_intensity": 2, "raman_active": false, "kinetic_energy": "O 89%", "motion": "stretches Ga–O"}, {"frequency_cm-1": 651, "symmetry": "Au (∥ b)", "relative_intensity": 18, "raman_active": false, "kinetic_energy": "O 90%", "motion": "stretches Ga–O"}, {"frequency_cm-1": 651, "symmetry": "Bu (⊥ b)", "relative_intensity": 26, "raman_active": false, "kinetic_energy": "O 89%", "motion": "stretches Ga–O"}, {"frequency_cm-1": 651, "symmetry": "Ag", "relative_intensity": null, "raman_active": true, "kinetic_energy": "O 89%", "motion": "stretches Ga–O"}, {"frequency_cm-1": 660, "symmetry": "Bg", "relative_intensity": null, "raman_active": true, "kinetic_energy": "O 90%", "motion": "stretches Ga–O"}, {"frequency_cm-1": 662, "symmetry": "Ag", "relative_intensity": null, "raman_active": true, "kinetic_energy": "O 91%", "motion": "stretches Ga–O"}, {"frequency_cm-1": 663, "symmetry": "Bu (⊥ b)", "relative_intensity": 65, "raman_active": false, "kinetic_energy": "O 89%", "motion": "stretches Ga–O"}, {"frequency_cm-1": 667, "symmetry": "Au (∥ b)", "relative_intensity": 29, "raman_active": false, "kinetic_energy": "O 89%", "motion": "stretches Ga–O"}, {"frequency_cm-1": 674, "symmetry": "Bg", "relative_intensity": null, "raman_active": true, "kinetic_energy": "O 91%", "motion": "stretches Ga–O"}, {"frequency_cm-1": 681, "symmetry": "Ag", "relative_intensity": null, "raman_active": true, "kinetic_energy": "O 90%", "motion": "stretches Ga–O"}, {"frequency_cm-1": 685, "symmetry": "Bg", "relative_intensity": null, "raman_active": true, "kinetic_energy": "O 88%", "motion": "stretches Ga–O"}, {"frequency_cm-1": 685, "symmetry": "Au (∥ b)", "relative_intensity": 34, "raman_active": false, "kinetic_energy": "O 90%", "motion": "stretches Ga–O"}, {"frequency_cm-1": 693, "symmetry": "Ag", "relative_intensity": null, "raman_active": true, "kinetic_energy": "O 88%", "motion": "stretches Ga–O"}, {"frequency_cm-1": 696, "symmetry": "Bu (⊥ b)", "relative_intensity": 36, "raman_active": false, "kinetic_energy": "O 89%", "motion": "stretches Ga–O"}, {"frequency_cm-1": 721, "symmetry": "Bg", "relative_intensity": null, "raman_active": true, "kinetic_energy": "O 91%", "motion": "stretches Ga–O"}, {"frequency_cm-1": 727, "symmetry": "Bu (⊥ b)", "relative_intensity": 6, "raman_active": false, "kinetic_energy": "O 92%", "motion": "stretches Ga–O"}, {"frequency_cm-1": 728, "symmetry": "Au (∥ b)", "relative_intensity": 12, "raman_active": false, "kinetic_energy": "O 94%", "motion": "stretches Ga–O"}, {"frequency_cm-1": 739, "symmetry": "Ag", "relative_intensity": null, "raman_active": true, "kinetic_energy": "O 93%", "motion": "stretches Ga–O"}, {"frequency_cm-1": 743, "symmetry": "Au (∥ b)", "relative_intensity": 0, "raman_active": false, "kinetic_energy": "O 90%", "motion": "stretches Ga–O"}, {"frequency_cm-1": 745, "symmetry": "Bu (⊥ b)", "relative_intensity": 3, "raman_active": false, "kinetic_energy": "O 93%", "motion": "stretches Ga–O"}, {"frequency_cm-1": 750, "symmetry": "Bg", "relative_intensity": null, "raman_active": true, "kinetic_energy": "O 90%", "motion": "stretches Ga–O"}, {"frequency_cm-1": 757, "symmetry": "Bg", "relative_intensity": null, "raman_active": true, "kinetic_energy": "O 98%", "motion": "stretches Ga–O"}, {"frequency_cm-1": 760, "symmetry": "Ag", "relative_intensity": null, "raman_active": true, "kinetic_energy": "O 96%", "motion": "stretches Ga–O"}, {"frequency_cm-1": 763, "symmetry": "Bg", "relative_intensity": null, "raman_active": true, "kinetic_energy": "O 93%", "motion": "stretches Ga–O"}, {"frequency_cm-1": 763, "symmetry": "Bu (⊥ b)", "relative_intensity": 6, "raman_active": false, "kinetic_energy": "O 94%", "motion": "stretches Ga–O"}, {"frequency_cm-1": 763, "symmetry": "Ag", "relative_intensity": null, "raman_active": true, "kinetic_energy": "O 96%", "motion": "stretches Ga–O"}, {"frequency_cm-1": 765, "symmetry": "Au (∥ b)", "relative_intensity": 0, "raman_active": false, "kinetic_energy": "O 93%", "motion": "stretches Ga–O"}, {"frequency_cm-1": 768, "symmetry": "Bu (⊥ b)", "relative_intensity": 6, "raman_active": false, "kinetic_energy": "O 94%", "motion": "stretches Ga–O"}, {"frequency_cm-1": 771, "symmetry": "Au (∥ b)", "relative_intensity": 0, "raman_active": false, "kinetic_energy": "O 94%", "motion": "stretches Ga–O"}]}, "structure": {"cell": {"a": 8.387, "b": 8.99, "c": 10.687, "beta": 93.98}, "sites": [["Sr", "4e", 0.0041, 0.2119, 0.3692], ["Sr", "4e", 0.4639, 0.7374, 0.151], ["Ga", "4e", 0.1777, 0.0559, 0.1402], ["Ga", "4e", 0.2201, 0.5645, 0.3697], ["Ga", "4e", 0.2945, 0.1078, 0.6206], ["Ga", "4e", 0.3043, 0.5948, 0.8901], ["O", "4e", 0.0212, 0.0114, 0.8203], ["O", "4e", 0.1524, 0.2439, 0.076], ["O", "4e", 0.2173, 0.5647, 0.0419], ["O", "4e", 0.2261, 0.7495, 0.2926], ["O", "4e", 0.2594, 0.5859, 0.5395], ["O", "4e", 0.2829, 0.0792, 0.2983], ["O", "4e", 0.3516, 0.0585, 0.7859], ["O", "4e", 0.4903, 0.161, 0.5669]], "relaxed_in": "r²SCAN", "starting_structure": "a calculated one from the Materials Project"}, "ground_state": {"method": "r²SCAN", "program": "dft", "energy_above_hull_meV_per_atom": 0, "magnetic_order": "none"}, "notes_on_the_results": {"notes": ["The Born charges, as means over directions and each element's atoms, are 2.48 for Sr, 2.67 for Ga and −1.95 for O. A line's dipole needn't follow from the mean Born charges, since their principal values run from −2.63 to −1.27 for O."]}, "run_times": {"this_property": ["r²SCAN DFPT Γ-point phonons, permittivity and Born charges with their ground state (56 atoms, 12 k-points, further k-points of its own for the field's response): 7.0 min on 16 vCPUs (AMD EPYC)."]}}